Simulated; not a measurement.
{"formula": "Na2ErYS4", "space_group": "P2/m", "property": "band gap", "method": {"name": "HSE06, without phonons or spin–orbit coupling", "program": "our DFT code", "known_error": "In our tests on six semiconductors with 4f electrons in the core, HSE06's gap was narrower than the measured one, mostly an edge of absorption, by 0.35 eV on average and by up to 0.6."}, "notes": ["Real 4f levels can lie within the gap, and absorb light below it.", "Coordinates of k are in the reciprocal axes of the conventional cell.", "The remaining notes are on the crystal's structure and ground state.", "Er is calculated as trivalent, with its 4f electrons held in the core, so their moment and levels are left out. Its PAW file is pslibrary's, regenerated with an added f projector that was set by agreement with VASP."], "values": {"band_gap_eV": 3.25, "gap_type": "direct", "valence_top_at": "Γ", "conduction_bottom_at": "Γ", "least_direct_gap_eV": 3.25}, "structure": {"cell": {"a": 6.848, "b": 3.953, "c": 6.997, "beta": 109.03}, "sites": [["Na", "1a", 0, 0, 0], ["Na", "1e", 0.5, 0.5, 0], ["Er", "1f", 0, 0.5, 0.5], ["Y", "1g", 0.5, 0, 0.5], ["S", "2m", 0.2399, 0, 0.7268], ["S", "2n", 0.255, 0.5, 0.2721]], "relaxed_in": "r²SCAN", "starting_structure": "a calculated one from the Alexandria database"}, "ground_state": {"method": "r²SCAN", "program": "our DFT code", "energy_above_hull_meV_per_atom": 0, "band_gap_eV": 2.7, "magnetic_order_without_4f_moments": "none"}, "notes_on_the_results": {"notes": ["The conduction bands are as low at the zone-boundary point k = (0.5, 0.5, −0.5), to within 0.01 eV."]}, "run_times": {"this_property": ["Our DFT code, HSE06 single point with band energies (8 atoms, 54 k-points, bands at 5 k-points): 69 s on 16 vCPUs (Intel Xeon)."]}}